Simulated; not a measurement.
{"fragment": "NH2", "formula": "H2N", "face": "CsCl-type RuSi(110)", "about": "Part of a network of reactions for the thermal atomic layer deposition of RuSi on itself. The slab was cut from the crystal at rev-vdW-DF2's lattice (a = 2.931 Å), and is 6.3 Å thick, with its lowest 50% of atoms held and Ru and Si outermost. In rev-vdW-DF2 it had the lowest surface energy of 8 endings of 5 low-index faces that aren't polar, each in its smallest cell, at chemical potentials midway between those of the film's equilibria with its two neighbouring solids. In rev-vdW-DF2's tests of this slab with Cl, CO and an adatom, a finer k-mesh than the energies' moved an energy of adsorption by up to 0.03 eV (1.5%), a wider cell (where the site was the same) by 0.02 eV (1.1%), and more held layers by 0.04 eV (2.2%), where the percentages are of those energies' mean size. The film is taken to be this form of the crystal, though it may grow in another, or be amorphous.", "method": "Plane-wave PAW DFT. rev-vdW-DF2 made the structures and vibrations, from starts that learned potentials proposed, and r²SCAN+rVV10, optB88-vdW and RPBE are single points on those structures. optB88-vdW is close kin to rev-vdW-DF2, so their agreement shows little, and RPBE has no dispersion, so it binds large fragments too weakly. A star marks what is adsorbed. Each fragment is alone in its cell on a clean face, where a film that grows is crowded and rough. Energies are electronic, with no zero-point energy unless they say so. The slab is Ru32Si32, with its lowest 32 atoms held, in a cell of 0.97 nm² by 22.5 Å, with a dipole correction. Its k-mesh is 2×2 shifted for structures and 3×3 for energies, which are extrapolated from a Gaussian smearing of 0.2 eV. Each energy had a search for lower electronic states. rev-vdW-DF2's also tested for a magnet, and the other methods have spin only where it found one. Free molecules and solids were relaxed in rev-vdW-DF2 too, in cells and meshes of their own, and each method has one cutoff for them and the slab. Atoms count as bonded within 1.22 times the sum of their covalent radii plus 0.1 Å, and hollows of different stacking aren't told apart. Wavenumbers are with the slab held still, so by the reduced mass the stretch of a bond to one of its atoms is too low, by up to about half where that atom is much the lighter.", "search": "The learned potential PET-MAD relaxed 32 starts, which were made by docking it at random sites. It then tried 16 changes to the lowest. Another learned potential relaxed 96 more starts. DFT relaxed 2 of the proposed structures.", "known_errors": ["Against 9 binding energies of H, O and small molecules on Ru, Rh and Ir, derived from measurements, the mean absolute error was 0.33 eV (29% of the mean size) in rev-vdW-DF2, 0.49 (43%) in r²SCAN+rVV10, 0.33 (29%) in optB88-vdW and 0.29 (25%) in RPBE. In rev-vdW-DF2, all of them were too strong. RPBE's error is mostly that of NH₃ and two alkanes, which it binds too weakly or not at all. In rev-vdW-DF2, 7 differences between them of over 0.2 eV (0.61 on average) were 25% off, and 100% had the right sign. So rev-vdW-DF2 missed our pass mark (0.2 eV and 25%, with differences under 50% off and 85% right in sign). Trends between faces are barely tested. No measured case had a halogen, a precursor or a large ligand, or was on Mo or a compound.", "A random 75 early fragments were searched again, about three times as hard and from another seed. In rev-vdW-DF2 that found a state over 0.1 eV lower (3% of a mean formation energy) in 6 of them, by at most 0.8 eV. The larger ones among them had had about 50 to 65 starts on PET-MAD, where later ones have 112."], "formation_energy_eV": {"reaction": "NH3(g) → NH2* + 0.5 H2(g)", "rev-vdW-DF2": -0.31, "r²SCAN+rVV10": -0.32, "optB88-vdW": -0.36, "RPBE": 0.18, "range": "0.54 eV, 185% of their mean size (0.05 eV without RPBE)", "signs": "differ, but only by RPBE's"}, "in_rev-vdW-DF2": {"bonded": "N to 1 Ru and 1 Si", "bonds_to_the_slab_Å": {"N1–Si(s)": [1.84], "N1–Ru(s)": [2.27]}, "own_bonds_Å": {"N1–H2": 1.02, "N1–H3": 1.02}, "bader_charge_e": -0.63, "bader_charges_e": {"N1": -1.38, "H2": 0.38, "H3": 0.37}, "work_function_eV": {"clean": 5.14, "with_it": 4.58}, "d_band_centre_of_the_bonded_atoms_when_clean_eV": -1.33, "largest_move_of_a_slab_atom_Å": 0.32, "wavenumbers_cm-1": "206 267 508 641 718 744 1504 3349 3450", "poses_and_their_eV_above_it_on_the_structures_mesh": [["N to 1 Ru and 1 Si", 0.0], ["N to 1 Si", 0.27]], "structure_Å": "N1 0.00 0.00 1.72; H2 -0.07 0.83 2.32; H3 -0.08 -0.85 2.29; Si(s) 1.19 0.04 0.32; Ru(s) -1.37 0.14 -0.08"}, "run_times": ["a search for a fragment's poses with the learned potential PET-MAD (67 atoms): 80 s on 16 vCPUs (Intel Xeon).", "relaxations with a learned potential, and not DFT (67 atoms): 9 s on one shared H100.", "rev-vdW-DF2 relaxation of a slab, 3 runs (64 to 67 atoms): 22 to 74 s each on 16 vCPUs (AMD EPYC).", "rev-vdW-DF2 single point on a slab, with a search for lower electronic states, 3 runs (64 to 67 atoms): 13 to 202 s each on 16 vCPUs (AMD EPYC).", "r²SCAN+rVV10 single point on a slab, with a search for lower electronic states, 2 runs (64 to 67 atoms): 57 to 278 s each on 16 vCPUs (AMD EPYC).", "optB88-vdW single point on a slab, with a search for lower electronic states, 2 runs (64 to 67 atoms): 25 to 73 s each on 16 vCPUs (AMD EPYC, Intel Xeon).", "RPBE single point on a slab, with a search for lower electronic states, 2 runs (64 to 67 atoms): 15 to 55 s each on 16 vCPUs (AMD EPYC, Intel Xeon).", "rev-vdW-DF2 force constants of an adsorbate by finite differences in the DFT code (67 atoms): 138 s on 16 vCPUs (AMD EPYC)."]}